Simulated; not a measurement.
{"material": "amorphous Ta₀.₇Ti₀.₃O₂.₃₅ on GaN", "family": "amorphous insulators on GaN and silicon carbide", "design": {"channel": "GaN", "host": "Ta", "guest": "Ti", "share": 0.3, "nitrogen": 0}, "what": "one periodic stack of amorphous Ta₀.₇Ti₀.₃O₂.₃₅ and GaN(0001), with two interfaces", "formula": "Ga120Ta22Ti9H18N120O82", "method": "Quenched from the melt with the learned potential PET-MAD, and partly relaxed in r²SCAN with the channel's inner planes held. The barriers use this stack's line-up, HSE06 edges for the channel, and dielectric-dependent PBE0 edges for the vibrating glass. The channel is two mirrored halves, whose backs are capped with hydrogen and face each other across a gap.", "check_against_measurements": {"summary": "Barriers for holes were compared with 18 photoemission values from three groups, mostly of simple oxides on GaN. A change of insulator within one group's values was 0.63 eV off, against 1.03 eV for predicting no change, but among the metal oxides alone it was hardly better than predicting no change. Barriers for electrons failed the same check (1.6 eV off, no better than no change), and oxynitrides, the interface's own dipole and the other properties are unchecked.", "properties": {"barrier for holes": {"bar": "missed, with an error in a change of 0.63 eV, where 0.5 was allowed and predicting no change gives 1.03", "least_change_taken_as_resolved": "0.65 eV"}}, "failed": {"barrier for electrons": "an error in a change of 1.63 eV, against a bar of 0.50 and 1.60 for predicting no change"}}, "known_limit": "Against 12 measured cases on GaN and SiC, ten of this method's conduction edges were within about 0.8 eV, as often high as low. MgO's was about 3 eV too low, and that of an oxide of Al and Ti 1.5 eV too high. So a change in the barrier for electrons between insulators was no better than predicting none.", "caveats": ["By our own rule, a cell is partly crystallised if its cations' strongest Bragg peak is over half a perfect crystal's. Glassy ones have 0.15 to 0.4 of it, and some lie between.", "The hybrid's gaps of these glasses can miss those of real films by about 2 eV either way. Silica's is 9.9 eV against a measured 8.9 (Afanas'ev and Stesmans, 2000), and MgO's barriers on GaN are 2.3 eV for holes and 0.1 for electrons, against a measured 1.2 and 2.8 (Supardan and colleagues, 2019)."], "against_photoemission": "This very pair wasn't compared. In the check's Ta₂O₅ on GaN, the insulator's conduction edge over the channel's valence edge is 0.78 eV above one group's measured value, and the barrier for holes is 0.44 eV above one group's measured value. This design may miss by another amount.", "quench_ps": 13.8, "partly_crystallised": false, "strongest_bragg_peak_of_the_cations": 0.252, "barriers_ev": {"electrons": 0.864, "holes": 1.187}, "r2scan_gap_at_one_k_point_ev": 1.816, "largest_force_left_ev_angstrom": 0.144, "structure_from_learned_potential": {"lattice_angstrom": [[9.567, 5.524, 0.0], [-9.567, 5.524, 0.0], [0.0, 0.0, 46.327]], "sites_fractional": [["Ga", 0.001, 0.5023, 0.6053], ["Ga", 0.1671, 0.8396, 0.6056], ["Ga", 0.9993, 0.0049, 0.6065], ["Ga", 0.1735, 0.3408, 0.6083], ["Ga", 0.336, 0.6769, 0.6055], ["Ga", 0.336, 0.1762, 0.6053], ["Ga", 0.5046, 0.5061, 0.6059], ["Ga", 0.6663, 0.8379, 0.606], ["Ga", 0.4988, 0.0084, 0.6063], ["Ga", 0.6672, 0.3375, 0.6063], ["Ga", 0.8351, 0.6694, 0.6023], ["Ga", 0.8332, 0.1688, 0.6057], ["N", 0.1659, 0.6708, 0.5918], ["N", 0.3326, 0.0073, 0.5915], ["N", 0.167, 0.1724, 0.5928], ["N", 0.3366, 0.5082, 0.5931], ["N", 0.5024, 0.8432, 0.5918], ["N", 0.5032, 0.3401, 0.591], ["N", 0.6673, 0.6723, 0.5912], ["N", 0.8329, 0.002, 0.5917], ["N", 0.6677, 0.1712, 0.5923], ["N", 0.8345, 0.499, 0.5909], ["N", 0.0018, 0.8403, 0.5919], ["N", 0.0048, 0.3355, 0.5929], ["Ga", 0.1665, 0.6671, 0.5498], ["Ga", 0.3335, 0.0011, 0.5497], ["Ga", 0.1667, 0.1676, 0.5503], ["Ga", 0.3336, 0.5008, 0.5504], ["Ga", 0.5007, 0.8351, 0.5499], ["Ga", 0.5008, 0.3343, 0.5495], ["Ga", 0.6659, 0.6673, 0.5495], ["Ga", 0.8331, 0.9998, 0.5499], ["Ga", 0.6667, 0.1672, 0.5501], ["Ga", 0.8332, 0.4987, 0.5493], ["Ga", 0.001, 0.8351, 0.5497], ["Ga", 0.0012, 0.3333, 0.5504], ["N", 0.0, 0.5, 0.5358], ["N", 0.1667, 0.8333, 0.5358], ["N", 0.0, 0.0, 0.5358], ["N", 0.1667, 0.3333, 0.5358], ["N", 0.3333, 0.6667, 0.5358], ["N", 0.3333, 0.1667, 0.5358], ["N", 0.5, 0.5, 0.5358], ["N", 0.6667, 0.8333, 0.5358], ["N", 0.5, 0.0, 0.5358], ["N", 0.6667, 0.3333, 0.5358], ["N", 0.8333, 0.6667, 0.5358], ["N", 0.8333, 0.1667, 0.5358], ["Ga", 0.0, 0.5, 0.4935], ["Ga", 0.1667, 0.8333, 0.4935], ["Ga", 0.0, 0.0, 0.4935], ["Ga", 0.1667, 0.3333, 0.4935], ["Ga", 0.3333, 0.6667, 0.4935], ["Ga", 0.3333, 0.1667, 0.4935], ["Ga", 0.5, 0.5, 0.4935], ["Ga", 0.6667, 0.8333, 0.4935], ["Ga", 0.5, 0.0, 0.4935], ["Ga", 0.6667, 0.3333, 0.4935], ["Ga", 0.8333, 0.6667, 0.4935], ["Ga", 0.8333, 0.1667, 0.4935], ["N", 0.1667, 0.6667, 0.4797], ["N", 0.3333, 1.0, 0.4797], ["N", 0.1667, 0.1667, 0.4797], ["N", 0.3333, 0.5, 0.4797], ["N", 0.5, 0.8333, 0.4797], ["N", 0.5, 0.3333, 0.4797], ["N", 0.6667, 0.6667, 0.4797], ["N", 0.8333, 1.0, 0.4797], ["N", 0.6667, 0.1667, 0.4797], ["N", 0.8333, 0.5, 0.4797], ["N", 0.0, 0.8333, 0.4797], ["N", 1.0, 0.3333, 0.4797], ["Ga", 0.1667, 0.6667, 0.4375], ["Ga", 0.3333, 1.0, 0.4375], ["Ga", 0.1667, 0.1667, 0.4375], ["Ga", 0.3333, 0.5, 0.4375], ["Ga", 0.5, 0.8333, 0.4375], ["Ga", 0.5, 0.3333, 0.4375], ["Ga", 0.6667, 0.6667, 0.4375], ["Ga", 0.8333, 1.0, 0.4375], ["Ga", 0.6667, 0.1667, 0.4375], ["Ga", 0.8333, 0.5, 0.4375], ["Ga", 0.0, 0.8333, 0.4375], ["Ga", 1.0, 0.3333, 0.4375], ["N", 0.0, 0.5, 0.4236], ["N", 0.1667, 0.8333, 0.4236], ["N", 0.0, 0.0, 0.4236], ["N", 0.1667, 0.3333, 0.4236], ["N", 0.3333, 0.6667, 0.4236], ["N", 0.3333, 0.1667, 0.4236], ["N", 0.5, 0.5, 0.4236], ["N", 0.6667, 0.8333, 0.4236], ["N", 0.5, 0.0, 0.4236], ["N", 0.6667, 0.3333, 0.4236], ["N", 0.8333, 0.6667, 0.4236], ["N", 0.8333, 0.1667, 0.4236], ["Ga", 0.0, 0.5, 0.3814], ["Ga", 0.1667, 0.8333, 0.3814], ["Ga", 0.0, 0.0, 0.3814], ["Ga", 0.1667, 0.3333, 0.3814], ["Ga", 0.3333, 0.6667, 0.3814], ["Ga", 0.3333, 0.1667, 0.3814], ["Ga", 0.5, 0.5, 0.3814], ["Ga", 0.6667, 0.8333, 0.3814], ["Ga", 0.5, 0.0, 0.3814], ["Ga", 0.6667, 0.3333, 0.3814], ["Ga", 0.8333, 0.6667, 0.3814], ["Ga", 0.8333, 0.1667, 0.3814], ["N", 0.1667, 0.6667, 0.3676], ["N", 0.3333, 1.0, 0.3676], ["N", 0.1667, 0.1667, 0.3676], ["N", 0.3333, 0.5, 0.3676], ["N", 0.5, 0.8333, 0.3676], ["N", 0.5, 0.3333, 0.3676], ["N", 0.6667, 0.6667, 0.3676], ["N", 0.8333, 1.0, 0.3676], ["N", 0.6667, 0.1667, 0.3676], ["N", 0.8333, 0.5, 0.3676], ["N", 0.0, 0.8333, 0.3676], ["N", 1.0, 0.3333, 0.3676], ["H", 0.3333, 1.0, 0.3456], ["H", 0.1667, 0.1667, 0.3456], ["H", 0.3333, 0.5, 0.3456], ["H", 0.5, 0.8333, 0.3456], ["H", 0.6667, 0.6667, 0.3456], ["H", 0.6667, 0.1667, 0.3456], ["H", 0.8333, 0.5, 0.3456], ["H", 0.0, 0.8333, 0.3456], ["H", 1.0, 0.3333, 0.3456], ["Ga", 0.9926, 0.4943, 0.001], ["Ga", 0.1602, 0.8318, 0.002], ["Ga", 0.9946, 0.9968, 0.001], ["Ga", 0.1569, 0.3282, 0.9991], ["Ga", 0.3285, 0.6639, 0.0014], ["Ga", 0.3259, 0.1645, 0.0011], ["Ga", 0.4937, 0.4958, 0.9981], ["Ga", 0.6618, 0.8304, 0.0006], ["Ga", 0.496, 0.9941, 0.0014], ["Ga", 0.657, 0.3247, 0.0007], ["Ga", 0.8281, 0.6647, 0.0009], ["Ga", 0.8266, 0.1628, 0.0005], ["N", 0.1598, 0.6628, 0.0137], ["N", 0.331, 0.9992, 0.0137], ["N", 0.1589, 0.1645, 0.0146], ["N", 0.3258, 0.4939, 0.0128], ["N", 0.4959, 0.829, 0.0151], ["N", 0.4938, 0.3312, 0.0137], ["N", 0.6592, 0.662, 0.0133], ["N", 0.8283, 0.9975, 0.014], ["N", 0.6619, 0.1615, 0.0149], ["N", 0.8248, 0.4946, 0.0132], ["N", 0.993, 0.8312, 0.0155], ["N", 0.9934, 0.3284, 0.0145], ["Ga", 0.1658, 0.666, 0.0562], ["Ga", 0.3336, 0.0004, 0.0561], ["Ga", 0.1654, 0.1666, 0.0563], ["Ga", 0.3325, 0.4986, 0.0554], ["Ga", 0.5001, 0.8331, 0.0566], ["Ga", 0.4994, 0.3336, 0.0558], ["Ga", 0.6654, 0.6659, 0.0556], ["Ga", 0.8329, 0.9999, 0.056], ["Ga", 0.6667, 0.1661, 0.0564], ["Ga", 0.8322, 0.4992, 0.0558], ["Ga", 0.9989, 0.8334, 0.0567], ["Ga", 0.9996, 0.3322, 0.0562], ["N", 0.0, 0.5, 0.0699], ["N", 0.1667, 0.8333, 0.0699], ["N", 0.0, 0.0, 0.0699], ["N", 0.1667, 0.3333, 0.0699], ["N", 0.3333, 0.6667, 0.0699], ["N", 0.3333, 0.1667, 0.0699], ["N", 0.5, 0.5, 0.0699], ["N", 0.6667, 0.8333, 0.0699], ["N", 0.5, 0.0, 0.0699], ["N", 0.6667, 0.3333, 0.0699], ["N", 0.8333, 0.6667, 0.0699], ["N", 0.8333, 0.1667, 0.0699], ["Ga", 0.0, 0.5, 0.1121], ["Ga", 0.1667, 0.8333, 0.1121], ["Ga", 0.0, 0.0, 0.1121], ["Ga", 0.1667, 0.3333, 0.1121], ["Ga", 0.3333, 0.6667, 0.1121], ["Ga", 0.3333, 0.1667, 0.1121], ["Ga", 0.5, 0.5, 0.1121], ["Ga", 0.6667, 0.8333, 0.1121], ["Ga", 0.5, 0.0, 0.1121], ["Ga", 0.6667, 0.3333, 0.1121], ["Ga", 0.8333, 0.6667, 0.1121], ["Ga", 0.8333, 0.1667, 0.1121], ["N", 0.1667, 0.6667, 0.1259], ["N", 0.3333, 1.0, 0.1259], ["N", 0.1667, 0.1667, 0.1259], ["N", 0.3333, 0.5, 0.1259], ["N", 0.5, 0.8333, 0.1259], ["N", 0.5, 0.3333, 0.1259], ["N", 0.6667, 0.6667, 0.1259], ["N", 0.8333, 1.0, 0.1259], ["N", 0.6667, 0.1667, 0.1259], ["N", 0.8333, 0.5, 0.1259], ["N", 0.0, 0.8333, 0.1259], ["N", 1.0, 0.3333, 0.1259], ["Ga", 0.1667, 0.6667, 0.1682], ["Ga", 0.3333, 1.0, 0.1682], ["Ga", 0.1667, 0.1667, 0.1682], ["Ga", 0.3333, 0.5, 0.1682], ["Ga", 0.5, 0.8333, 0.1682], ["Ga", 0.5, 0.3333, 0.1682], ["Ga", 0.6667, 0.6667, 0.1682], ["Ga", 0.8333, 1.0, 0.1682], ["Ga", 0.6667, 0.1667, 0.1682], ["Ga", 0.8333, 0.5, 0.1682], ["Ga", 0.0, 0.8333, 0.1682], ["Ga", 1.0, 0.3333, 0.1682], ["N", 0.0, 0.5, 0.182], ["N", 0.1667, 0.8333, 0.182], ["N", 0.0, 0.0, 0.182], ["N", 0.1667, 0.3333, 0.182], ["N", 0.3333, 0.6667, 0.182], ["N", 0.3333, 0.1667, 0.182], ["N", 0.5, 0.5, 0.182], ["N", 0.6667, 0.8333, 0.182], ["N", 0.5, 0.0, 0.182], ["N", 0.6667, 0.3333, 0.182], ["N", 0.8333, 0.6667, 0.182], ["N", 0.8333, 0.1667, 0.182], ["Ga", 0.0, 0.5, 0.2242], ["Ga", 0.1667, 0.8333, 0.2242], ["Ga", 0.0, 0.0, 0.2242], ["Ga", 0.1667, 0.3333, 0.2242], ["Ga", 0.3333, 0.6667, 0.2242], ["Ga", 0.3333, 0.1667, 0.2242], ["Ga", 0.5, 0.5, 0.2242], ["Ga", 0.6667, 0.8333, 0.2242], ["Ga", 0.5, 0.0, 0.2242], ["Ga", 0.6667, 0.3333, 0.2242], ["Ga", 0.8333, 0.6667, 0.2242], ["Ga", 0.8333, 0.1667, 0.2242], ["N", 0.1667, 0.6667, 0.2381], ["N", 0.3333, 1.0, 0.2381], ["N", 0.1667, 0.1667, 0.2381], ["N", 0.3333, 0.5, 0.2381], ["N", 0.5, 0.8333, 0.2381], ["N", 0.5, 0.3333, 0.2381], ["N", 0.6667, 0.6667, 0.2381], ["N", 0.8333, 1.0, 0.2381], ["N", 0.6667, 0.1667, 0.2381], ["N", 0.8333, 0.5, 0.2381], ["N", 0.0, 0.8333, 0.2381], ["N", 1.0, 0.3333, 0.2381], ["H", 0.3333, 1.0, 0.2601], ["H", 0.1667, 0.1667, 0.2601], ["H", 0.3333, 0.5, 0.2601], ["H", 0.5, 0.8333, 0.2601], ["H", 0.6667, 0.6667, 0.2601], ["H", 0.6667, 0.1667, 0.2601], ["H", 0.8333, 0.5, 0.2601], ["H", 0.0, 0.8333, 0.2601], ["H", 1.0, 0.3333, 0.2601], ["O", 0.6203, 0.1841, 0.6967], ["O", 0.1376, 0.116, 0.8171], ["O", 0.2712, 0.4019, 0.7137], ["O", 0.2375, 0.6521, 0.7958], ["O", 0.8119, 0.1563, 0.9592], ["O", 0.848, 0.6857, 0.9617], ["Ti", 0.7095, 0.3776, 0.885], ["O", 0.4857, 0.8736, 0.6923], ["O", 0.0034, 0.4878, 0.645], ["O", 0.6387, 0.0171, 0.7434], ["O", 0.3105, 0.4112, 0.8175], ["O", 0.8278, 0.6792, 0.7828], ["Ta", 0.4763, 0.4742, 0.9181], ["O", 0.3588, 0.2205, 0.6447], ["O", 0.8439, 0.5083, 0.6916], ["Ta", 0.1709, 0.2776, 0.7952], ["Ti", 0.0688, 0.2839, 0.7243], ["O", 0.2179, 0.3617, 0.6486], ["Ta", 0.9704, 0.3253, 0.9351], ["Ta", 0.2535, 0.7188, 0.8328], ["O", 0.47, 0.0351, 0.6454], ["O", 0.9239, 0.1351, 0.7479], ["O", 0.6103, 0.4194, 0.9123], ["Ti", 0.1668, 0.1666, 0.9366], ["O", 0.9752, 0.4489, 0.9623], ["Ta", 0.9223, 0.1023, 0.672], ["O", 0.348, 0.7247, 0.6439], ["O", 0.0079, 0.267, 0.816], ["Ti", 0.6047, 0.7821, 0.6819], ["O", 0.8295, 0.1529, 0.645], ["O", 0.8561, 0.8542, 0.915], ["O", 0.3611, 0.6608, 0.8526], ["O", 0.0304, 0.6958, 0.9148], ["Ta", 0.1234, 0.5608, 0.76], ["O", 0.6458, 0.3317, 0.6464], ["Ta", 0.9157, 0.3675, 0.8218], ["O", 0.114, 0.3023, 0.9587], ["O", 0.8358, 0.5634, 0.8796], ["Ti", 0.2812, 0.9548, 0.8965], ["O", 0.5934, 0.766, 0.7265], ["O", 0.5842, 0.3013, 0.8569], ["O", 0.9784, 0.298, 0.6881], ["Ta", 0.3597, 0.3905, 0.6745], ["O", 0.1421, 0.3854, 0.7658], ["Ta", 0.8161, 0.978, 0.933], ["O", 0.5382, 0.3851, 0.6892], ["Ti", 0.4251, 0.6008, 0.7294], ["O", 0.4463, 0.1207, 0.7445], ["O", 0.3378, 0.9081, 0.8244], ["O", 0.4705, 0.4917, 0.8745], ["Ta", 0.0138, 0.5782, 0.8811], ["O", 0.6505, 0.8293, 0.6457], ["O", 0.6094, 0.258, 0.9632], ["O", 0.0624, 0.1438, 0.7028], ["O", 0.3059, 0.6539, 0.7421], ["O", 0.727, 0.275, 0.8109], ["O", 0.8268, 0.6386, 0.6405], ["Ta", 0.7685, 0.9495, 0.7422], ["O", 0.7758, 0.2842, 0.9153], ["O", 0.4594, 0.1012, 0.9104], ["Ta", 0.6474, 0.6555, 0.7882], ["O", 0.9909, 0.0238, 0.6461], ["O", 0.6531, 0.9828, 0.9171], ["O", 0.3158, 0.2042, 0.6955], ["O", 0.1608, 0.6688, 0.6896], ["O", 0.1356, 0.8473, 0.9639], ["Ta", 0.2907, 0.1254, 0.7328], ["Ta", 0.4809, 0.1865, 0.6696], ["O", 0.0576, 0.4639, 0.9053], ["O", 0.2782, 0.1705, 0.963], ["O", 0.4416, 0.5947, 0.6874], ["O", 0.4045, 0.1692, 0.8067], ["O", 0.4958, 0.6615, 0.9163], ["O", 0.2948, 0.3163, 0.9157], ["O", 0.0447, 0.675, 0.7496], ["Ta", 0.9994, 0.8068, 0.7627], ["O", 0.6029, 0.4689, 0.8076], ["Ta", 0.6086, 0.1392, 0.9354], ["O", 0.9706, 0.4739, 0.7885], ["Ta", 0.7062, 0.5368, 0.6697], ["O", 0.499, 0.5572, 0.7623], ["O", 0.8657, 0.3698, 0.8631], ["Ta", 0.9924, 0.8097, 0.9379], ["O", 0.969, 0.1527, 0.9175], ["O", 0.1839, 0.8518, 0.645], ["O", 0.0634, 0.5557, 0.8401], ["O", 0.7788, 0.9666, 0.6968], ["Ta", 0.4709, 0.801, 0.934], ["Ta", 0.3064, 0.829, 0.6692], ["O", 0.0326, 0.4489, 0.7266], ["O", 0.1719, 0.7625, 0.8692], ["Ta", 0.2448, 0.0229, 0.8222], ["Ti", 0.4385, 0.5517, 0.8426], ["O", 0.49, 0.4879, 0.9587], ["O", 0.6699, 0.8514, 0.9606], ["O", 0.7071, 0.8455, 0.7783], ["O", 0.8939, 0.867, 0.7418], ["O", 0.5201, 0.5043, 0.6459], ["O", 0.5082, 0.977, 0.9612], ["O", 0.3515, 0.6895, 0.9626], ["O", 0.5931, 0.6864, 0.8251], ["O", 0.9809, 0.9957, 0.96], ["Ti", 0.5232, 0.0332, 0.7177], ["Ti", 0.5806, 0.3066, 0.8175], ["O", 0.2409, 0.2136, 0.7626], ["O", 0.3515, 0.8355, 0.9117], ["O", 0.1594, 0.9931, 0.9169], ["O", 0.709, 0.6848, 0.688], ["O", 0.2632, 0.0333, 0.8628], ["Ta", 0.9988, 0.4898, 0.6844], ["O", 0.155, 0.9451, 0.7394], ["O", 0.3527, 0.0018, 0.6946], ["O", 0.1032, 0.8756, 0.7982]]}, "structure_after_r2scan": {"lattice_angstrom": [[9.567, 5.524, 0.0], [-9.567, 5.524, 0.0], [0.0, 0.0, 46.327]], "sites_fractional": [["Ga", 0.0034, 0.4998, 0.6054], ["Ga", 0.1703, 0.8369, 0.6054], ["Ga", 0.0027, 0.0032, 0.6064], ["Ga", 0.1766, 0.3386, 0.6077], ["Ga", 0.3389, 0.6741, 0.6049], ["Ga", 0.3393, 0.1736, 0.6048], ["Ga", 0.5082, 0.504, 0.6055], ["Ga", 0.6695, 0.8359, 0.6057], ["Ga", 0.5024, 0.0059, 0.6058], ["Ga", 0.6702, 0.335, 0.6059], ["Ga", 0.8377, 0.6671, 0.6021], ["Ga", 0.8367, 0.1663, 0.6062], ["N", 0.1683, 0.6681, 0.5917], ["N", 0.3357, 0.0049, 0.5914], ["N", 0.1701, 0.1703, 0.5926], ["N", 0.34, 0.5059, 0.5928], ["N", 0.5055, 0.8411, 0.5916], ["N", 0.5064, 0.3379, 0.5908], ["N", 0.6705, 0.6707, 0.5911], ["N", 0.8364, 0.0003, 0.5917], ["N", 0.6718, 0.1692, 0.5923], ["N", 0.8374, 0.4969, 0.5907], ["N", 0.0048, 0.8385, 0.592], ["N", 0.0071, 0.3332, 0.593], ["Ga", 0.1666, 0.6667, 0.5497], ["Ga", 0.3338, 0.0008, 0.5496], ["Ga", 0.167, 0.1674, 0.5502], ["Ga", 0.334, 0.5005, 0.5502], ["Ga", 0.5012, 0.835, 0.5497], ["Ga", 0.5012, 0.3341, 0.5494], ["Ga", 0.6663, 0.6672, 0.5494], ["Ga", 0.8336, 0.9998, 0.5499], ["Ga", 0.6674, 0.167, 0.5501], ["Ga", 0.8335, 0.4983, 0.5492], ["Ga", 0.0014, 0.8351, 0.5497], ["Ga", 0.0012, 0.333, 0.5504], ["N", 0.0, 0.5, 0.5358], ["N", 0.1667, 0.8333, 0.5358], ["N", 0.0, 0.0, 0.5358], ["N", 0.1667, 0.3333, 0.5358], ["N", 0.3333, 0.6667, 0.5358], ["N", 0.3333, 0.1667, 0.5358], ["N", 0.5, 0.5, 0.5358], ["N", 0.6667, 0.8333, 0.5358], ["N", 0.5, 0.0, 0.5358], ["N", 0.6667, 0.3333, 0.5358], ["N", 0.8333, 0.6667, 0.5358], ["N", 0.8333, 0.1667, 0.5358], ["Ga", 0.0, 0.5, 0.4935], ["Ga", 0.1667, 0.8333, 0.4935], ["Ga", 0.0, 0.0, 0.4935], ["Ga", 0.1667, 0.3333, 0.4935], ["Ga", 0.3333, 0.6667, 0.4935], ["Ga", 0.3333, 0.1667, 0.4935], ["Ga", 0.5, 0.5, 0.4935], ["Ga", 0.6667, 0.8333, 0.4935], ["Ga", 0.5, 0.0, 0.4935], ["Ga", 0.6667, 0.3333, 0.4935], ["Ga", 0.8333, 0.6667, 0.4935], ["Ga", 0.8333, 0.1667, 0.4935], ["N", 0.1667, 0.6667, 0.4797], ["N", 0.3333, 1.0, 0.4797], ["N", 0.1667, 0.1667, 0.4797], ["N", 0.3333, 0.5, 0.4797], ["N", 0.5, 0.8333, 0.4797], ["N", 0.5, 0.3333, 0.4797], ["N", 0.6667, 0.6667, 0.4797], ["N", 0.8333, 1.0, 0.4797], ["N", 0.6667, 0.1667, 0.4797], ["N", 0.8333, 0.5, 0.4797], ["N", 0.0, 0.8333, 0.4797], ["N", 1.0, 0.3333, 0.4797], ["Ga", 0.1667, 0.6667, 0.4375], ["Ga", 0.3333, 1.0, 0.4375], ["Ga", 0.1667, 0.1667, 0.4375], ["Ga", 0.3333, 0.5, 0.4375], ["Ga", 0.5, 0.8333, 0.4375], ["Ga", 0.5, 0.3333, 0.4375], ["Ga", 0.6667, 0.6667, 0.4375], ["Ga", 0.8333, 1.0, 0.4375], ["Ga", 0.6667, 0.1667, 0.4375], ["Ga", 0.8333, 0.5, 0.4375], ["Ga", 0.0, 0.8333, 0.4375], ["Ga", 1.0, 0.3333, 0.4375], ["N", 0.0, 0.5, 0.4236], ["N", 0.1667, 0.8333, 0.4236], ["N", 0.0, 0.0, 0.4236], ["N", 0.1667, 0.3333, 0.4236], ["N", 0.3333, 0.6667, 0.4236], ["N", 0.3333, 0.1667, 0.4236], ["N", 0.5, 0.5, 0.4236], ["N", 0.6667, 0.8333, 0.4236], ["N", 0.5, 0.0, 0.4236], ["N", 0.6667, 0.3333, 0.4236], ["N", 0.8333, 0.6667, 0.4236], ["N", 0.8333, 0.1667, 0.4236], ["Ga", 0.0, 0.5, 0.3814], ["Ga", 0.1667, 0.8333, 0.3814], ["Ga", 0.0, 0.0, 0.3814], ["Ga", 0.1667, 0.3333, 0.3814], ["Ga", 0.3333, 0.6667, 0.3814], ["Ga", 0.3333, 0.1667, 0.3814], ["Ga", 0.5, 0.5, 0.3814], ["Ga", 0.6667, 0.8333, 0.3814], ["Ga", 0.5, 0.0, 0.3814], ["Ga", 0.6667, 0.3333, 0.3814], ["Ga", 0.8333, 0.6667, 0.3814], ["Ga", 0.8333, 0.1667, 0.3814], ["N", 0.1667, 0.6667, 0.3676], ["N", 0.3333, 1.0, 0.3676], ["N", 0.1667, 0.1667, 0.3676], ["N", 0.3333, 0.5, 0.3676], ["N", 0.5, 0.8333, 0.3676], ["N", 0.5, 0.3333, 0.3676], ["N", 0.6667, 0.6667, 0.3676], ["N", 0.8333, 1.0, 0.3676], ["N", 0.6667, 0.1667, 0.3676], ["N", 0.8333, 0.5, 0.3676], ["N", 0.0, 0.8333, 0.3676], ["N", 1.0, 0.3333, 0.3676], ["H", 0.3333, 1.0, 0.3456], ["H", 0.1667, 0.1667, 0.3456], ["H", 0.3333, 0.5, 0.3456], ["H", 0.5, 0.8333, 0.3456], ["H", 0.6667, 0.6667, 0.3456], ["H", 0.6667, 0.1667, 0.3456], ["H", 0.8333, 0.5, 0.3456], ["H", 0.0, 0.8333, 0.3456], ["H", 1.0, 0.3333, 0.3456], ["Ga", 0.9935, 0.4947, 0.001], ["Ga", 0.1626, 0.8336, 0.0013], ["Ga", 0.9965, 0.9975, 0.0009], ["Ga", 0.1587, 0.3288, 0.9991], ["Ga", 0.3305, 0.6641, 0.0011], ["Ga", 0.3279, 0.1654, 0.0007], ["Ga", 0.4958, 0.4959, 0.998], ["Ga", 0.6636, 0.831, 0.0003], ["Ga", 0.4978, 0.9944, 0.001], ["Ga", 0.6578, 0.3244, 0.0], ["Ga", 0.831, 0.6649, 0.9993], ["Ga", 0.8284, 0.1635, 0.0005], ["N", 0.1617, 0.664, 0.0133], ["N", 0.333, 1.0, 0.0136], ["N", 0.1604, 0.1648, 0.0144], ["N", 0.328, 0.4943, 0.0127], ["N", 0.4977, 0.8294, 0.0149], ["N", 0.4957, 0.3314, 0.0136], ["N", 0.6628, 0.6629, 0.0127], ["N", 0.8301, 0.998, 0.0139], ["N", 0.6632, 0.1618, 0.0146], ["N", 0.8256, 0.495, 0.0128], ["N", 0.9947, 0.8312, 0.0149], ["N", 0.995, 0.3291, 0.0145], ["Ga", 0.1661, 0.6664, 0.056], ["Ga", 0.3338, 0.0005, 0.056], ["Ga", 0.1656, 0.1667, 0.0562], ["Ga", 0.3327, 0.4985, 0.0554], ["Ga", 0.5002, 0.8332, 0.0565], ["Ga", 0.4996, 0.3336, 0.0557], ["Ga", 0.6661, 0.6659, 0.0553], ["Ga", 0.8331, 1.0, 0.056], ["Ga", 0.6666, 0.1662, 0.0563], ["Ga", 0.8319, 0.4995, 0.0556], ["Ga", 0.9989, 0.8331, 0.0564], ["Ga", 0.9997, 0.3324, 0.0563], ["N", 0.0, 0.5, 0.0699], ["N", 0.1667, 0.8333, 0.0699], ["N", 0.0, 0.0, 0.0699], ["N", 0.1667, 0.3333, 0.0699], ["N", 0.3333, 0.6667, 0.0699], ["N", 0.3333, 0.1667, 0.0699], ["N", 0.5, 0.5, 0.0699], ["N", 0.6667, 0.8333, 0.0699], ["N", 0.5, 0.0, 0.0699], ["N", 0.6667, 0.3333, 0.0699], ["N", 0.8333, 0.6667, 0.0699], ["N", 0.8333, 0.1667, 0.0699], ["Ga", 0.0, 0.5, 0.1121], ["Ga", 0.1667, 0.8333, 0.1121], ["Ga", 0.0, 0.0, 0.1121], ["Ga", 0.1667, 0.3333, 0.1121], ["Ga", 0.3333, 0.6667, 0.1121], ["Ga", 0.3333, 0.1667, 0.1121], ["Ga", 0.5, 0.5, 0.1121], ["Ga", 0.6667, 0.8333, 0.1121], ["Ga", 0.5, 0.0, 0.1121], ["Ga", 0.6667, 0.3333, 0.1121], ["Ga", 0.8333, 0.6667, 0.1121], ["Ga", 0.8333, 0.1667, 0.1121], ["N", 0.1667, 0.6667, 0.1259], ["N", 0.3333, 1.0, 0.1259], ["N", 0.1667, 0.1667, 0.1259], ["N", 0.3333, 0.5, 0.1259], ["N", 0.5, 0.8333, 0.1259], ["N", 0.5, 0.3333, 0.1259], ["N", 0.6667, 0.6667, 0.1259], ["N", 0.8333, 1.0, 0.1259], ["N", 0.6667, 0.1667, 0.1259], ["N", 0.8333, 0.5, 0.1259], ["N", 0.0, 0.8333, 0.1259], ["N", 1.0, 0.3333, 0.1259], ["Ga", 0.1667, 0.6667, 0.1682], ["Ga", 0.3333, 1.0, 0.1682], ["Ga", 0.1667, 0.1667, 0.1682], ["Ga", 0.3333, 0.5, 0.1682], ["Ga", 0.5, 0.8333, 0.1682], ["Ga", 0.5, 0.3333, 0.1682], ["Ga", 0.6667, 0.6667, 0.1682], ["Ga", 0.8333, 1.0, 0.1682], ["Ga", 0.6667, 0.1667, 0.1682], ["Ga", 0.8333, 0.5, 0.1682], ["Ga", 0.0, 0.8333, 0.1682], ["Ga", 1.0, 0.3333, 0.1682], ["N", 0.0, 0.5, 0.182], ["N", 0.1667, 0.8333, 0.182], ["N", 0.0, 0.0, 0.182], ["N", 0.1667, 0.3333, 0.182], ["N", 0.3333, 0.6667, 0.182], ["N", 0.3333, 0.1667, 0.182], ["N", 0.5, 0.5, 0.182], ["N", 0.6667, 0.8333, 0.182], ["N", 0.5, 0.0, 0.182], ["N", 0.6667, 0.3333, 0.182], ["N", 0.8333, 0.6667, 0.182], ["N", 0.8333, 0.1667, 0.182], ["Ga", 0.0, 0.5, 0.2242], ["Ga", 0.1667, 0.8333, 0.2242], ["Ga", 0.0, 0.0, 0.2242], ["Ga", 0.1667, 0.3333, 0.2242], ["Ga", 0.3333, 0.6667, 0.2242], ["Ga", 0.3333, 0.1667, 0.2242], ["Ga", 0.5, 0.5, 0.2242], ["Ga", 0.6667, 0.8333, 0.2242], ["Ga", 0.5, 0.0, 0.2242], ["Ga", 0.6667, 0.3333, 0.2242], ["Ga", 0.8333, 0.6667, 0.2242], ["Ga", 0.8333, 0.1667, 0.2242], ["N", 0.1667, 0.6667, 0.2381], ["N", 0.3333, 1.0, 0.2381], ["N", 0.1667, 0.1667, 0.2381], ["N", 0.3333, 0.5, 0.2381], ["N", 0.5, 0.8333, 0.2381], ["N", 0.5, 0.3333, 0.2381], ["N", 0.6667, 0.6667, 0.2381], ["N", 0.8333, 1.0, 0.2381], ["N", 0.6667, 0.1667, 0.2381], ["N", 0.8333, 0.5, 0.2381], ["N", 0.0, 0.8333, 0.2381], ["N", 1.0, 0.3333, 0.2381], ["H", 0.3333, 1.0, 0.2601], ["H", 0.1667, 0.1667, 0.2601], ["H", 0.3333, 0.5, 0.2601], ["H", 0.5, 0.8333, 0.2601], ["H", 0.6667, 0.6667, 0.2601], ["H", 0.6667, 0.1667, 0.2601], ["H", 0.8333, 0.5, 0.2601], ["H", 0.0, 0.8333, 0.2601], ["H", 1.0, 0.3333, 0.2601], ["O", 0.618, 0.17, 0.6985], ["O", 0.1562, 0.1127, 0.8191], ["O", 0.2828, 0.3939, 0.7125], ["O", 0.2544, 0.6277, 0.7958], ["O", 0.8174, 0.1562, 0.9594], ["O", 0.8624, 0.6873, 0.9599], ["Ti", 0.7284, 0.3893, 0.8855], ["O", 0.4884, 0.8644, 0.6926], ["O", 0.0069, 0.4804, 0.6451], ["O", 0.624, 0.9942, 0.7462], ["O", 0.3372, 0.4062, 0.8146], ["O", 0.8323, 0.6573, 0.7696], ["Ta", 0.4832, 0.4742, 0.9181], ["O", 0.3678, 0.2135, 0.6441], ["O", 0.8517, 0.5003, 0.6915], ["Ta", 0.187, 0.2665, 0.795], ["Ti", 0.056, 0.2644, 0.7269], ["O", 0.2252, 0.3547, 0.6476], ["Ta", 0.9736, 0.3259, 0.936], ["Ta", 0.281, 0.712, 0.8312], ["O", 0.4797, 0.0302, 0.645], ["O", 0.9011, 0.1344, 0.7445], ["O", 0.6182, 0.4206, 0.9116], ["Ti", 0.1751, 0.1691, 0.936], ["O", 0.9739, 0.4502, 0.9623], ["Ta", 0.9286, 0.0927, 0.6728], ["O", 0.3547, 0.7172, 0.6434], ["O", 0.0307, 0.2607, 0.8171], ["Ti", 0.6127, 0.7751, 0.6817], ["O", 0.8371, 0.1426, 0.6453], ["O", 0.8616, 0.8583, 0.9145], ["O", 0.4163, 0.6841, 0.8481], ["O", 0.0777, 0.7437, 0.9101], ["Ta", 0.134, 0.5529, 0.7603], ["O", 0.6548, 0.3253, 0.6461], ["Ta", 0.9371, 0.3587, 0.8229], ["O", 0.1165, 0.3055, 0.9588], ["O", 0.8627, 0.5754, 0.8832], ["Ti", 0.2716, 0.9311, 0.8975], ["O", 0.6019, 0.7528, 0.7256], ["O", 0.6146, 0.3253, 0.8551], ["O", 0.9868, 0.2885, 0.688], ["Ta", 0.3672, 0.3819, 0.6733], ["O", 0.146, 0.3655, 0.7655], ["Ta", 0.8223, 0.9817, 0.9329], ["O", 0.5453, 0.3781, 0.6882], ["Ti", 0.4215, 0.5733, 0.7273], ["O", 0.417, 0.0844, 0.7441], ["O", 0.34, 0.8927, 0.8187], ["O", 0.4717, 0.4825, 0.8745], ["Ta", 0.0369, 0.581, 0.8804], ["O", 0.6579, 0.8243, 0.6454], ["O", 0.6136, 0.2599, 0.9623], ["O", 0.0689, 0.1329, 0.7043], ["O", 0.3125, 0.6363, 0.741], ["O", 0.7471, 0.2429, 0.8142], ["O", 0.8321, 0.6314, 0.64], ["Ta", 0.7508, 0.9257, 0.7426], ["O", 0.7799, 0.2813, 0.9146], ["O", 0.456, 0.0917, 0.9113], ["Ta", 0.6542, 0.6173, 0.7828], ["O", 0.9997, 0.0194, 0.6464], ["O", 0.6587, 0.9834, 0.9168], ["O", 0.3243, 0.1967, 0.6941], ["O", 0.1681, 0.6568, 0.6895], ["O", 0.1468, 0.8575, 0.963], ["Ta", 0.2698, 0.0971, 0.729], ["Ta", 0.4897, 0.1789, 0.6694], ["O", 0.0706, 0.4726, 0.9072], ["O", 0.2871, 0.1754, 0.9627], ["O", 0.4496, 0.5877, 0.686], ["O", 0.4207, 0.1606, 0.808], ["O", 0.5078, 0.6626, 0.9156], ["O", 0.2989, 0.3214, 0.9155], ["O", 0.0822, 0.6851, 0.7531], ["Ta", 0.0124, 0.8132, 0.7612], ["O", 0.6446, 0.4347, 0.797], ["Ta", 0.6081, 0.1369, 0.9349], ["O", 0.9803, 0.464, 0.7901], ["Ta", 0.7153, 0.5291, 0.6696], ["O", 0.5016, 0.5231, 0.7582], ["O", 0.8861, 0.3851, 0.8632], ["Ta", 0.0045, 0.8223, 0.9369], ["O", 0.9728, 0.1557, 0.9172], ["O", 0.19, 0.8424, 0.6446], ["O", 0.0981, 0.5433, 0.8418], ["O", 0.7823, 0.9554, 0.6974], ["Ta", 0.4806, 0.7986, 0.9344], ["Ta", 0.3099, 0.8175, 0.669], ["O", 0.035, 0.4398, 0.7276], ["O", 0.1984, 0.7576, 0.8665], ["Ta", 0.2586, 0.0153, 0.8224], ["Ti", 0.459, 0.5442, 0.8411], ["O", 0.4957, 0.4867, 0.9585], ["O", 0.6732, 0.8501, 0.9603], ["O", 0.6895, 0.8027, 0.777], ["O", 0.9184, 0.9088, 0.7501], ["O", 0.5282, 0.4975, 0.6451], ["O", 0.5122, 0.9758, 0.961], ["O", 0.3576, 0.6846, 0.9622], ["O", 0.6227, 0.6315, 0.823], ["O", 0.9853, 0.9959, 0.9598], ["Ti", 0.5162, 0.0169, 0.7189], ["Ti", 0.6062, 0.287, 0.8164], ["O", 0.2247, 0.1783, 0.7614], ["O", 0.3615, 0.8294, 0.9112], ["O", 0.1624, 0.0064, 0.9162], ["O", 0.7185, 0.6789, 0.6872], ["O", 0.2742, 0.015, 0.863], ["Ta", 0.0052, 0.4784, 0.6846], ["O", 0.1301, 0.912, 0.7285], ["O", 0.3548, 0.9927, 0.6928], ["O", 0.1096, 0.8819, 0.7959]]}, "definitions": "The barrier for holes is the channel's valence edge less the insulator's, and that for electrons is the insulator's conduction edge less the channel's. By our own rule, the glass's valence edge passes over one filled level for every 20 anions, which in oxides usually puts it 0.2 to 0.7 eV under the highest, and with nitrogen can put it further. Its conduction edge passes over up to as many empty levels that are spread over fewer than ten atoms.", "run_times": ["r²SCAN and HSE06 on the channel's crystal (4 atoms): 11 s on 16 vCPUs (Intel Xeon).", "melt, quench and vibrations of the glass with PET-MAD, 6 runs (97 atoms): 1,392 to 2,177 s each on 4 vCPUs (AMD EPYC).", "r²SCAN relaxation of the glass in the DFT code, 6 runs (97 atoms): 193 to 1,051 s each on 16 vCPUs (AMD EPYC, Intel Xeon).", "levels of the glass in the DFT code, once with HSE06 and twice with dielectric-dependent PBE0, 6 runs (97 atoms): 262 to 552 s each on 16 vCPUs (AMD EPYC, Intel Xeon).", "melt and quench of the insulator on the channel with PET-MAD, 10 runs (281 atoms): 668 to 3,805 s each on 16 vCPUs (AMD EPYC, Intel Xeon).", "r²SCAN relaxation of the stack in the DFT code, 10 runs (371 atoms): 432 to 1,007 s each on 16 vCPUs (AMD EPYC, Intel Xeon)."]}